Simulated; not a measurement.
{"formula": "TiNb3", "space_group": "P4/mmm", "property": "Bader charges", "method": {"name": "r²SCAN, with Bader's analysis of the density", "program": "our DFT code", "known_error": "In our tests on over 100 crystals, our DFT code's and VASP's mean charges of an element differed by 0.01 e in the median, and by about 0.3 e at most, in perchlorates, where our DFT code's match a calculation with all the electrons."}, "notes": ["Sites are numbered by element in the order of the structure's list, and are given only where an element's atoms differ by 0.05 e or more.", "A Bader charge is not an oxidation state: in a salt it's usually smaller, and in an alloy it also counts how the atoms share the space.", "Our own script averages the atoms' charges, and gives any maximum of the density on a bond between two like atoms of a non-metal or metalloid to those atoms.", "Electrons between the atoms, as in an electride, count as an atom's unless the density has a maximum there."], "caution": "The crystal's structure or ground state is in some doubt; see the notes after the results.", "values": {"mean_charges_e": {"Ti": 0.85, "Nb": -0.28}, "charges_of_unlike_sites_e": {"Nb1": -0.18, "Nb2": -0.33}, "mean_basin_volumes_Å3": {"Ti": 12.3, "Nb": 19.6}}, "structure": {"cell": {"a": 4.651, "c": 3.291}, "sites": [["Ti", "1a", 0, 0, 0], ["Nb", "1c", 0.5, 0.5, 0], ["Nb", "2e", 0, 0.5, 0.5]], "relaxed_in": "r²SCAN", "starting_structure": "a calculated one from the Alexandria database"}, "ground_state": {"method": "r²SCAN", "program": "our DFT code", "energy_above_hull_meV_per_atom": 38, "magnetic_order": "antiferromagnetic"}, "notes_on_the_results": {"notes": ["The remaining notes are on the crystal's structure and ground state.", "DFT often gives a metal weak moments that the real one lacks, so this one's may not be real.", "In its magnetic order, a distortion strains the crystal by up to 1.0%, which is averaged out in the structure that is given."]}, "run_times": {"this_property": ["Our DFT code, r²SCAN single point with Bader charges (8 atoms, 1,536 k-points, spin-polarised): 71 s on 16 vCPUs (AMD EPYC)."]}}